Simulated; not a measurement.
{"formula": "SrPtSn2", "space_group": "Cmcm", "property": "electric field gradients and quadrupole couplings", "method": {"name": "r²SCAN", "program": "dft", "known_error": "These runs use's own PAW data, which differ from the ground state's."}, "notes": ["The gradients are for atoms at rest. Vzz is the tensor's principal value of largest size. A coupling is the size of eQVzz/h, for the isotope's tabulated quadrupole moment Q (Stone, IAEA, INDC(NDS)-0833, 2021). A site's number counts its element's sites in the structure's order.", "Spin–orbit coupling is left out, which can move the gradients at and beside Pt and Sn. In our tests it moved some heavy elements' by next to nothing, and Bi's in Bi₂Se₃ by over half.", "We haven't compared a gradient at Pt with measurement, so the known error doesn't cover it."], "caution": "Some of these results are doubtful; see the notes after them.", "values": {"sites": {"Sr": {"Vzz_1e21_V_per_m2": 3.01, "asymmetry": 0.24, "isotope": "87Sr", "quadrupole_coupling_size_MHz": 22.2, "highest_NQR_line_MHz": 3.69}, "Pt": {"Vzz_1e21_V_per_m2": -6.34, "asymmetry": 0.45, "Vzz_axis": "along b (towards a neighbouring Sn)"}, "Sn1": {"Vzz_1e21_V_per_m2": 8.06, "asymmetry": 0.57}, "Sn2": {"Vzz_1e21_V_per_m2": -10.6, "asymmetry": 0.25}}}, "structure": {"cell": {"a": 4.701, "b": 19.365, "c": 4.62}, "sites": [["Sr", "4c", 0, 0.1105, 0.25], ["Pt", "4c", 0, 0.3208, 0.25], ["Sn", "4c", 0, 0.4567, 0.25], ["Sn", "4c", 0, 0.7502, 0.25]], "relaxed_in": "r²SCAN", "starting_structure": "a calculated one from the Open Quantum Materials Database"}, "ground_state": {"method": "r²SCAN", "program": "dft", "energy_above_hull_meV_per_atom": 0, "magnetic_order": "none"}, "notes_on_the_results": {"notes": ["At Pt, a coarser mesh of k-points changes the gradient by 6%.", "By Löwdin's projections in the DFT code, Pt's d orbitals hold 9.08 electrons, and dxy + dx²−y² − (dxz + dyz)/2 − dz² is −0.05, with z along the axis of Vzz. These counts move charge from anions to cations, so they compare only between sites with like neighbours, and to about 0.03 electron. A positive imbalance makes Vzz more positive, but uneven p orbitals, which aren't counted, often outweigh it.", "The gradient at Pt is what is left of large parts that cancel.", "At Sr, Sn1 and Sn2, a coarser mesh of k-points may change the gradient by up to a quarter, or by 0.04 × 10²¹ V/m² where it is small."]}, "run_times": {"this_property": ["r²SCAN single point with electric field gradients (8 atoms, 1,872 k-points): 2.1 min on 4 vCPUs (Intel Xeon).", "r²SCAN single point with electric field gradients on a coarser k-mesh as a check (8 atoms, 896 k-points): 1.7 min on 4 vCPUs (Intel Xeon).", "r²SCAN single point (8 atoms, 448 k-points): 34 s on 4 vCPUs (AMD EPYC).", "Together these used 17 vCPU-minutes."]}}